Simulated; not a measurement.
{"formula": "NaSr2", "space_group": "I4/mmm", "property": "orbital make-up of the electronic states", "method": {"name": "r²SCAN, with Löwdin's projections of the states", "program": "our DFT code", "known_error": "In our tests on 61 crystals, our DFT code and VASP agreed within 0.05 eV on a centre and 1 point on a share nine times in ten, but another choice of orbitals often changes a share by 10 to 60% of itself, and typically moves a centre by 0.1 eV, or by 0.3 for an early metal's d and 0.7 for a metal's p."}, "notes": ["Our DFT code projects the states on free atoms' orbitals, made orthogonal by Löwdin's method, and our own script averages over energy, so counts and shares are approximate.", "Densities of states are of both spins, and are converged to about 5%, except beside narrow peaks and in dips. Those at the Fermi level are averaged over about 0.1 eV, so beside a steep edge they take in its tail.", "The rest of the states lies in shells that aren't named, such as most elements' outer s, or in no orbital, as between the atoms. Most metals' empty p shells aren't projected on, so their neighbours' counts and shares take in part of that weight.", "The empty d shell of Sr is projected on for the shares, and not for the counts.", "The d shell of Sr is wide enough to take in part of the neighbours' states, so its weight at the Fermi level can be too high."], "values": {"states_at_the_fermi_level_per_eV_per_atom": 0.75, "mean_states_per_eV_per_atom_in_ranges_from_the_fermi_level": {"−1.5 to 0 eV": 0.69, "−0.3 to 0 eV": 0.8, "0 to 0.3 eV": 1.03, "0 to 1.5 eV": 1.19}, "shares_at_the_fermi_level_percent": {"Sr 4d": 73, "the rest": 27}, "states_at_the_fermi_level_per_eV_per_atom_of_its_element": {"Sr 4d": 0.83}}, "structure": {"cell": {"a": 4.439, "c": 15.289}, "sites": [["Na", "2a", 0, 0, 0], ["Sr", "4e", 0, 0, 0.3463]], "relaxed_in": "r²SCAN", "starting_structure": "a calculated one from the Alexandria database"}, "ground_state": {"method": "r²SCAN", "program": "our DFT code", "energy_above_hull_meV_per_atom": 18, "magnetic_order": "none"}, "notes_on_the_results": {"notes": ["This analysis names no shell of its elements.", "Within 1.5 eV of the Fermi level the density of states, per eV and atom and averaged over about 0.1 eV, is highest (2.14) at +0.75 eV. It stays above half of that from +0.18 to +1.03 eV. Within 1.5 eV of the Fermi level it is lowest (0.47) at −1.30 eV."]}, "run_times": {"this_property": ["Our DFT code, r²SCAN single point with density of states (3 atoms, 8×8×8 k-mesh, 16×16×16 k-mesh for the density of states): 15 s on 4 vCPUs (AMD EPYC)."]}}